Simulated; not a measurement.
{"formula": "AgCl", "space_group": "Fm-3m", "property": "sound speeds, the Debye temperature, and rough estimates of the thermal conductivity", "method": {"name": "Christoffel's equation for sound, starting from the crystal as relaxed in r²SCAN", "program": "dft", "run_in": "r²SCAN", "by_quantity": ["Debye temperature, longitudinal speed of sound, transverse speed of sound: r²SCAN, from the elastic constants"], "in_general": "The elastic constants, from strained cells in the ground state's own method, give the speeds and the Debye temperature. Cahill's model gives the conductivity of a glass, and Slack's formula a rough one for the crystal, with no scattering calculated and the anharmonicity guessed from Poisson's ratio. In our test on 51 measured crystals, with r²SCAN's elastic constants, Slack's was typically off by a factor of 2.6, either way. The ground state's own program gives the stresses. Our own scripts fit the elastic constants to them, and apply the published formulas."}, "values": {"longitudinal_sound_speed_of_a_polycrystal_in_km/s": 3.32, "shear_sound_speed_of_a_polycrystal_in_km/s": 1.22, "Debye_mean_of_the_sound_speeds_in_km/s": 1.37, "highest_sound_speed_in_any_direction_in_km/s": 3.54, "lowest_sound_speed_in_any_direction_in_km/s": 1.0, "acoustic_impedance_of_a_polycrystal_in_MRayl": 18.6, "Debye_temperature_from_the_elastic_constants_in_K": 147, "least_lattice_thermal_conductivity_at_300_K_by_Cahill's_model_in_W/(m_K)": 0.4, "lattice_thermal_conductivity_at_300_K_by_Slack's_formula_in_W/(m_K)": 0.4}, "structure": {"cell": {"a": 5.545}, "sites": [["Ag", "4a", 0, 0, 0], ["Cl", "4b", 0.5, 0.5, 0.5]], "relaxed_in": "r²SCAN", "starting_structure": "a measured one from the Crystallography Open Database"}, "notes_on_the_results": {"notes": ["Sound, from the elastic constants by the DFT code's r²SCAN: in a polycrystal 3.32 km/s lengthwise and 1.22 in shear, from a bulk modulus of 50.5 GPa, a shear modulus of 8.4 GPa and a density of 5.58 g/cm³. Its acoustic impedance is 18.6 MRayl.", "The three waves' speeds in km/s are 3.54, 1.00 and 1.00 along a. Over all directions they range from 1.00 to 3.54.", "Debye temperature: 147 K, from a mean speed of 1.37 km/s, which is over the single crystal's directions and weights the slowest waves most.", "Cahill's model gives 0.40 W/(m K) at 300 K for the conductivity that its lattice would have as a glass, which is roughly the least that it could have.", "Slack's formula gives 0.45 W/(m K) at 300 K, for 2 atoms in the primitive cell and a Grüneisen parameter of 2.90, which is only guessed from Poisson's ratio, 0.42. No scattering of phonons was calculated."]}, "run_times": {"this_calculation": ["r²SCAN relaxation in a fixed cell for the elastic constants, 2 runs (2 atoms, 432 k-points, 1 step): 3 to 6 s each on 4 vCPUs (Intel Xeon)."]}}